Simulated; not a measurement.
{"formula": "CrRh3", "space_group": "P6_3/mmc", "property": "orbital make-up of the electronic states", "method": {"name": "r²SCAN, with Löwdin's projections of the states", "program": "our DFT code", "known_error": "In our tests on 61 crystals, our DFT code and VASP agreed within 0.05 eV on a centre and 1 point on a share nine times in ten, but another choice of orbitals often changes a share by 10 to 60% of itself, and typically moves a centre by 0.1 eV, or by 0.3 for an early metal's d and 0.7 for a metal's p."}, "notes": ["Our DFT code projects the states on free atoms' orbitals, made orthogonal by Löwdin's method, and our own script averages over energy, so counts and shares are approximate.", "A shell's centre is the mean energy of the middle 80% of its filled states, over all its element's atoms, and its marks are the means around their 10% and 90% points. Its count includes its share of the bonds, so a formally empty shell has one too.", "Energies are from the Fermi level, and states are counted down to −12 eV, or −17 for Cr 3d. A shell may have gaps between its marks, so its centre is a mean and needn't be a level. Weight in a distant band can pull a mark far out, and the centre too.", "Densities of states are of both spins, and are converged to about 5%, except beside narrow peaks and in dips. Those at the Fermi level are averaged over about 0.1 eV, so beside a steep edge they take in its tail.", "The rest of the states lies in shells that aren't named, such as most elements' outer s, or in no orbital, as between the atoms. Most metals' empty p shells aren't projected on, so their neighbours' counts and shares take in part of that weight.", "The remaining notes are on the crystal's structure and ground state.", "r²SCAN puts the magnetic metals Cr, Fe and Co too low in energy beside many of their compounds, so one that has been made can seem unstable, most of all where that element is among its competing phases.", "r²SCAN can give a metal moments that are too large, or that the real one lacks, and can choose the wrong order."], "caution": "The crystal's structure or ground state is in some doubt; see the notes after the results.", "structure": {"cell": {"a": 5.39, "c": 4.294}, "sites": [["Cr", "2c", "1/3", "2/3", 0.25], ["Rh", "6h", 0.8319, 0.6638, 0.25]], "relaxed_in": "r²SCAN", "starting_structure": "a calculated one from the Alexandria database"}, "values": {"filled_shells": {"Cr 3d": {"electrons_per_atom": 4.9, "centre_eV": -2.37, "lower_mark_eV": -5.0, "upper_mark_eV": -0.6}, "Rh 4d": {"electrons_per_atom": 8.2, "centre_eV": -3.18, "lower_mark_eV": -5.4, "upper_mark_eV": -0.9}}, "states_at_the_fermi_level_per_eV_per_atom": 1.03, "mean_states_per_eV_per_atom_in_ranges_from_the_fermi_level": {"−1.5 to 0 eV": 1.12, "−0.3 to 0 eV": 0.98, "0 to 0.3 eV": 1.15, "0 to 1.5 eV": 0.93}, "shares_at_the_fermi_level_percent": {"Rh 4d": 67, "Cr 3d": 27, "the rest": 6}, "states_at_the_fermi_level_per_eV_per_atom_of_its_element": {"Cr 3d": 1.11, "Rh 4d": 0.92}}, "ground_state": {"method": "r²SCAN", "program": "our DFT code", "energy_above_hull_meV_per_atom": 25, "magnetic_order": "antiferromagnetic"}, "notes_on_the_results": {"notes": ["Within 1.5 eV of the Fermi level the density of states, per eV and atom and averaged over about 0.1 eV, is highest (1.56) at −1.05 eV. Within 1.5 eV of the Fermi level it is lowest (0.29) at +1.35 eV.", "The remaining notes are on the crystal's structure and ground state.", "The crystal lies 25 meV per atom above another structure of this formula, one from the Materials Project in space group Pm-3m.", "In its magnetic order, a distortion shifts atoms by up to 0.02 Å, which is averaged out in the structure that is given."]}, "run_times": {"this_property": ["Our DFT code, r²SCAN single point with density of states (16 atoms, 256 k-points, 1,568-point k-mesh for the density of states, spin-polarised): 43 s on 16 vCPUs (AMD EPYC)."]}}